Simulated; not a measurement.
{"formula": "Sc5Ir2In4", "space_group": "Pbam", "property": "Mössbauer parameters", "of": {"nucleus": "193Ir"}, "method": {"name": "r²SCAN", "program": "dft", "known_error": "These runs use's own PAW data, which differ from the ground state's."}, "notes": ["Spin–orbit coupling is left out, which can move the gradients at and beside Ir and In. In our tests it moved some heavy elements' by next to nothing, and Bi's in Bi₂Se₃ by over half."], "structure": {"cell": {"a": 7.759, "b": 17.701, "c": 3.28}, "sites": [["Sc", "2a", 0, 0, 0], ["Sc", "4g", 0.1243, 0.4155, 0], ["Sc", "4g", 0.2484, 0.7224, 0], ["Ir", "4h", 0.0336, 0.3056, 0.5], ["In", "4h", 0.0693, 0.8513, 0.5], ["In", "4h", 0.2053, 0.568, 0.5]], "relaxed_in": "r²SCAN", "starting_structure": "a guess, made by putting other elements into another crystal's structure, and relaxing or resizing it with learned potentials"}, "values": {"sites": {"Ir": {"isomer_shift_mm_per_s": 1.42, "quadrupole_splitting_mm_per_s": 3.94, "Vzz_1e21_V_per_m2": 24.1, "asymmetry": 0.61, "Vzz_axis": "along c"}}}, "ground_state": {"method": "r²SCAN", "program": "dft", "energy_above_hull_meV_per_atom": 0, "magnetic_order": "none"}, "notes_on_the_results": {"notes": ["The parameters are for atoms at rest. Velocities are for the γ ray of 73 keV. The splitting has the sign of eQVzz, for the ground level's tabulated quadrupole moment Q of +751 mb (Stone, IAEA, INDC(NDS)-0833, 2021).", "By Löwdin's projections in the DFT code, Ir's d orbitals hold 8.12 electrons, and dxy + dx²−y² − (dxz + dyz)/2 − dz² is +0.09, with z along the axis of Vzz. These counts move charge from anions to cations, so they compare only between sites with like neighbours, and to about 0.03 electron. A positive imbalance makes Vzz more positive, but uneven p orbitals, which aren't counted, often outweigh it.", "The isomer shift is against Ir metal, from the density at the nucleus by a straight line that is fitted to the measured shifts of 7 sites. So few sites make the known error itself unsure, and five of them are complex ions, which we calculated in salts of our own choice."]}, "run_times": {"this_property": ["r²SCAN single point with electric field gradients (22 atoms, 420 k-points): 3.9 min on 4 vCPUs (Intel Xeon).", "r²SCAN single point with electric field gradients on a coarser k-mesh as a check (22 atoms, 200 k-points): 2.8 min on 4 vCPUs (Intel Xeon).", "r²SCAN single point (22 atoms, 200 k-points): 67 s on 16 vCPUs (Intel Xeon).", "Together these used 44 vCPU-minutes."]}}